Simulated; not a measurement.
{"formula": "Sr3Co2O6", "space_group": "C2/m", "property": "Bader charges", "method": {"name": "r²SCAN+U (U = 2.3 eV on Co), with Bader's analysis of the density", "program": "our DFT code", "known_error": "In our tests on over 100 crystals, our DFT code's and VASP's mean charges of an element differed by 0.01 e in the median, and by about 0.3 e at most, in perchlorates, where our DFT code's match a calculation with all the electrons."}, "notes": ["Sites are numbered by element in the order of the structure's list, and are given only where an element's atoms differ by 0.05 e or more.", "A Bader charge is not an oxidation state: in a salt it's usually smaller, and in an alloy it also counts how the atoms share the space.", "Our own script averages the atoms' charges, and gives any maximum of the density on a bond between two like atoms of a non-metal or metalloid to those atoms.", "The remaining notes are on the crystal's structure and ground state.", "In our tests on oxides, the gap in r²SCAN with a U missed measured ones by 0.5 eV on average, and was about as often too wide as too narrow.", "r²SCAN+U can choose the wrong magnetic order, or give one to a crystal that really has none.", "With a U, an order of the d orbitals can distort a crystal far more than it really does."], "structure": {"cell": {"a": 20.342, "b": 4.006, "c": 3.732, "beta": 99.93}, "sites": [["Sr", "2a", 0, 0, 0], ["Sr", "4i", 0.1805, 0, 0.1768], ["Co", "4i", 0.3975, 0, 0.4116], ["O", "4i", 0.0884, 0, 0.5871], ["O", "4i", 0.3037, 0, 0.2939], ["O", "4i", 0.4197, 0, 0.9202]], "relaxed_in": "r²SCAN+U (U = 2.3 eV on Co)", "starting_structure": "a calculated one from the Alexandria database"}, "values": {"mean_charges_e": {"Sr": 1.59, "Co": 1.58, "O": -1.32}, "charges_of_unlike_sites_e": {"O1": -1.35, "O2": -1.35, "O3": -1.27}, "mean_basin_volumes_Å3": {"Sr": 16.1, "Co": 9.0, "O": 13.9}}, "ground_state": {"method": "r²SCAN+U", "program": "our DFT code", "energy_above_hull_meV_per_atom": 26, "magnetic_order": "antiferromagnetic"}, "notes_on_the_results": {"notes": ["The remaining notes are on the crystal's structure and ground state.", "The crystal's relaxation began in space group I4/mmm with 11 atoms in the primitive cell, and didn't keep that symmetry.", "The crystal lies 26 meV per atom above another structure of this formula, one from the Materials Project in space group R-3c."]}, "run_times": {"this_property": ["Our DFT code, r²SCAN+U single point with Bader charges (22 atoms, 135 k-points, spin-polarised): 73 s on 16 vCPUs (Intel Xeon)."]}}